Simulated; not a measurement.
{"formula": "Cr(BF4)2", "space_group": "C2/c", "property": "refractive index and optical absorption", "method": {"name": "r²SCAN+U by independent particles, moved to HSE06's gap, without excitons, local fields, phonons or spin–orbit coupling", "program": "dft", "known_error": "We have no test on magnets, and in our tests on 54 other crystals with direct gaps over 1.2 eV, it missed the refractive index measured below the gap by 3% on average."}, "notes": ["In a magnet one shift for all transitions is crude, and those within an ion's own shell, which colour many such crystals, are missing.", "The onsets share the error of HSE06's gap. In our tests on 44 magnetic insulators of 3d metals, HSE06 missed the measured gap, mostly an edge of absorption, by 0.7 eV on average, and was usually too wide.", "The remaining notes are on the crystal's structure and ground state.", "In our tests on five chlorides and bromides, the gap in r²SCAN with a U was up to 1.5 eV too narrow. We have tested no fluoride, whose gap may be several eV too narrow.", "r²SCAN+U can choose the wrong magnetic order, or give one to a crystal that really has none."], "caution": "The crystal's structure or ground state is in some doubt; see the notes after the results.", "structure": {"cell": {"a": 9.441, "b": 6.618, "c": 9.23, "beta": 112.28}, "sites": [["Cr", "4e", 0, 0.2423, 0.25], ["B", "8f", 0.1963, 0.0189, 0.5624], ["F", "8f", 0.1377, 0.1749, 0.617], ["F", "8f", 0.1431, 0.0323, 0.3941], ["F", "8f", 0.1387, 0.4634, 0.3795], ["F", "8f", 0.1591, 0.1683, 0.1026]], "relaxed_in": "r²SCAN+U (U = 1 eV on Cr)", "starting_structure": "a calculated one from the Alexandria database"}, "values": {"refractive_index_at_long_wavelengths": 1.37, "electronic_permittivity": 1.87, "refractive_index_at_589_nm": 1.37, "refractive_index_at_589_nm_by_polarisation": {"at 25° from c": 1.36, "along b": 1.37, "at 47° from a": 1.38}, "birefringence_at_long_wavelengths": 0.013, "birefringence_at_589_nm": 0.013, "abbe_number": 100, "onset_of_direct_absorption_at_1_per_μm_eV": 4.31, "onset_above_band_gap_eV": 0.03, "onset_of_direct_absorption_at_10_per_μm_eV": 9.61, "direct_absorption_at_589_nm_per_μm": 0, "efficiency_of_an_ideal_solar_cell_0.5_μm_thick_by_direct_absorption_percent": 0.0}, "ground_state": {"method": "r²SCAN+U", "program": "dft", "energy_above_hull_meV_per_atom": 11, "magnetic_order": "ferromagnetic", "kind_of_order_is_decided_in_this_method": false}, "notes_on_the_results": {"notes": ["Every transition is moved up by 2.10 eV, which makes the least direct gap 4.30 eV, as in HSE06. That is also its band gap, to within 0.02 eV.", "The transition across r²SCAN+U's least direct gap, at Γ, is weak: its Kane energy 2|p|²/m is 0.03 eV, as a mean over polarisations. No transition at that point up to 3.0 eV higher has a mean Kane energy of 1 eV.", "Some polarisation reaches 1 per μm at 4.30 eV, and at 4.50 eV all of them do, a spread of 0.20 eV. The first polarisation lies at 31° from c and the last at 35° from c, 66° apart.", "Up to 11 eV, the mean ε₂, smoothed, has peaks of 0.38 at 9.7 eV and 0.54 at 10.4 eV.", "The remaining notes are on the crystal's structure and ground state.", "The crystal lies 11 meV per atom above another structure of this formula, one from our own calculations in space group C2/m.", "The magnetic order is undecided, since the lowest states are too close to rank with confidence.", "The gap depends on the order: in r²SCAN+U and on the same k-points, another state, with opposed spins and no net moment, has a gap that is 0.08 eV wider."]}, "run_times": {"this_property": ["HSE06 single point with band energies (22 atoms, 30 k-points, bands at 5 k-points, spin-polarised): 52 s on 16 vCPUs (AMD EPYC).", "r²SCAN+U single point with independent-particle optics, 2 runs (22 atoms, 168 k-points, spin-polarised): 42 s (1 k-point for the optics, 41 empty bands) and 12 min (71 empty bands) on 16 vCPUs (AMD EPYC).", "Together these used 3.6 vCPU-hours."]}}